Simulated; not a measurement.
{"formula": "Au2HfAl", "space_group": "Fm-3m", "property": "relaxed structure and ground state", "method": {"name": "B3LYP", "program": "dft", "in_general": "The crystal is relaxed with density functional theory in a plane-wave PAW code, using B3LYP, a hybrid functional that was fitted to molecules, with a fifth of exact exchange, with spin. DFT starts from a learned potential's guess (PET-MAD or PET-OMat) where that lies near the starting structure, and from the starting structure too where the guess goes far. A few collinear magnetic orders are tried wherever a moment survives, and the relaxation keeps the starting symmetry unless such an order lowers it. All this is at 0 K, for perfectly ordered crystals, without zero-point energy, spin–orbit coupling, a Hubbard U or long-range dispersion forces. Here r²SCAN relaxes each crystal first and searches its magnetic orders. B3LYP then relaxes it again on a coarser k-mesh, and its energy is corrected to the usual mesh by the change that r²SCAN shows between the two. In HSE06, where we tested it, that leaves an error of about 2 meV per atom in an insulator, and up to 20 in a metal. Where both functionals give a crystal no moments and a gap of over 0.15 eV, and r²SCAN shows that the coarser mesh displaces its structure, that is corrected in the same way."}, "notes": ["B3LYP began from r²SCAN's result, and ran on a coarser k-mesh. Its energy is corrected to the usual mesh by the change that r²SCAN shows between the two, which in a metal leaves it uncertain by 5 to 20 meV per atom."], "structure": {"cell": {"a": 6.668}, "sites": [["Au", "8c", 0.25, 0.25, 0.25], ["Hf", "4a", 0, 0, 0], ["Al", "4b", 0.5, 0.5, 0.5]], "relaxed_in": "B3LYP", "starting_structure": "a calculated one from the Materials Project", "before_relaxation": {"space_group": "Fm-3m", "cell": {"a": 6.624}, "sites": [["Au", "8c", 0.25, 0.25, 0.25], ["Hf", "4a", 0, 0, 0], ["Al", "4b", 0.5, 0.5, 0.5]]}}, "values": {"volume_Å3_per_atom": 18.53, "density_g_per_cm3": 13.43, "formation_energy_eV_per_atom": -0.521, "band_gap_eV": 0.0, "magnetic_order": "none"}, "notes_on_the_results": {"notes": ["Relaxed Au₂HfAl: space group Fm-3m, 4 atoms in the primitive cell, 18.53 Å³ per atom, 13.43 g/cm³", "Neighbours: Au has 4 Hf at 2.89 Å, 4 Al at 2.89 Å and 6 Au at 3.33 Å. Hf has 8 Au at 2.89 Å and 6 Al at 3.33 Å. Al has 8 Au at 2.89 Å and 6 Hf at 3.33 Å.", "Formation energy: −0.521 eV per atom, from fcc Au (space group Fm-3m), hcp Hf (space group P6_3/mmc) and fcc Al (space group Fm-3m).", "Magnetism: no moments. No lower state with moments came from a search in r²SCAN.", "r²SCAN had relaxed the crystal to 17.75 Å³ per atom.", "Band gap (B3LYP): none, so it is a metal."]}, "run_times": {"this_calculation": ["r²SCAN single point, 6 runs (4 atoms): from 5 s (432 k-points, spin-polarised, light settings) to 7 s (14×14×14 k-mesh) on 4 vCPUs (AMD EPYC), summing to 35 s.", "r²SCAN relaxation, 2 runs (4 atoms, 4 steps): 7 s (8×8×8 k-mesh) and 17 s (14×14×14 k-mesh) on 4 vCPUs (AMD EPYC).", "B3LYP relaxation (4 atoms, 7×7×7 k-mesh, 5 steps): 70 s on 16 vCPUs (AMD EPYC).", "Together these used 23 vCPU-minutes."]}}